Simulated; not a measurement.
{"formula": "PtSe2", "space_group": "R-3m", "property": "phonon spectrum", "method": {"name": "harmonic phonons by finite displacements in r²SCAN+rVV10", "program": "The DFT code for the forces and phonopy 4.13 for the interpolation, with our own scripts for the force constants and sums", "known_error": "In our tests of r²SCAN on insulators without moments, the highest optical frequency at Γ, without any longitudinal shift, was typically 1.3% from the measured one (91 crystals) and the entropy at 298 K 1.2% (62), with nine in ten within about 6 and 4%, but one soft polar mode was 30% too low."}, "notes": ["The force constants are from frozen waves at 8 distinct wavevectors, on a superlattice that is at least 14 Å across. The softest waves were calculated again with more k-points.", "The band gap in r²SCAN+rVV10 is too small for Born charges, so the LO–TO splitting is left out near Γ, and the top of each band of modes may be too low. So may the highest frequency, and any gap between the bands may be too wide or not be real.", "The sums over the modes are given whether or not the crystal survives to each temperature, and leave out anharmonicity and thermal expansion.", "An instability between the calculated wavevectors could be missed, as could a weak one to a uniform strain.", "The Debye temperature is that of a Debye spectrum with the same mean frequency, and can lie far from the usual one, which rests on the sound waves.", "The dispersion's lines are in the reciprocal axes of the conventional cell, and run from Γ up to the wave that doubles the primitive cell. A point with * is interpolated, which is least sure for the lowest branches, and can make a real mode imaginary. Without the LO–TO splitting, its longitudinal modes may be too low at ζ = 0, and any interpolated point is less sure.", "Wavevectors q are in the reciprocal axes of the conventional cell.", "The values leave out spin–orbit coupling."], "caution": "Some of these results are doubtful; see the notes after them.", "structure": {"cell": {"a": 3.708, "c": 33.216}, "sites": [["Pt", "6c", 0, 0, 0.0804], ["Se", "6c", 0, 0, 0.2132], ["Se", "6c", 0, 0, 0.3745]], "relaxed_in": "r²SCAN+rVV10", "starting_structure": "a calculated one from the Open Quantum Materials Database"}, "values": {"has_imaginary_modes": false, "highest_frequency_cm-1": 235, "optical_frequencies_at_gamma_cm-1": [25, 25, 35, 177, 177, 177, 177, 205, 208, 219, 219, 227, 227, 230, 235], "frequencies_at_zone_boundary_cm-1": {"q = (0, 0, 3/2)": [13, 13, 22, 22, 22, 27, 177, 177, 177, 177, 207, 207, 220, 220, 227, 227, 231, 233], "q = (1/2, 0, 1/2)": [84, 91, 102, 105, 163, 166, 168, 168, 168, 168, 204, 207, 211, 211, 213, 219, 225, 227], "q = (0, 1/2, 1)": [88, 88, 100, 106, 164, 164, 168, 168, 168, 169, 206, 206, 210, 211, 212, 221, 226, 226]}, "dispersion_cm-1": {"(ζ, 0, 0)": {"ζ = 0": [0, 0, 0, 25, 25, 35, 177, 177, 177, 177, 205, 208, 219, 219, 227, 227, 230, 235], "ζ = 3/8*": [70, 78, 89, 94, 137, 144, 174, 175, 181, 186, 206, 207, 212, 214, 215, 218, 222, 224], "ζ = 3/4": [39, 49, 62, 68, 100, 102, 182, 182, 196, 198, 204, 206, 211, 215, 216, 219, 223, 225], "ζ = 9/8*": [17, 26, 32, 40, 53, 57, 179, 181, 184, 186, 206, 208, 217, 222, 224, 224, 226, 228], "ζ = 3/2": [88, 88, 100, 106, 164, 164, 168, 168, 168, 169, 206, 206, 210, 211, 212, 221, 226, 226]}, "(ζ, ζ, 0)": {"ζ = 0": [0, 0, 0, 25, 25, 35, 177, 177, 177, 177, 205, 208, 219, 219, 227, 227, 230, 235], "ζ = 1/6*": [47, 48, 82, 83, 107, 114, 188, 189, 191, 195, 203, 208, 211, 211, 213, 216, 221, 224], "ζ = 1/4": [76, 77, 118, 121, 142, 144, 176, 180, 187, 189, 199, 202, 205, 208, 214, 217, 218, 220], "ζ = 1/3*": [87, 92, 141, 141, 146, 146, 177, 177, 177, 178, 200, 205, 208, 208, 212, 213, 214, 217], "ζ = 1/2": [88, 88, 100, 106, 164, 164, 168, 168, 168, 169, 206, 206, 210, 211, 212, 221, 226, 226]}, "(0, 0, ζ)": {"ζ = 0": [0, 0, 0, 25, 25, 35, 177, 177, 177, 177, 205, 208, 219, 219, 227, 227, 230, 235], "ζ = 3/8*": [4, 4, 6, 25, 25, 35, 177, 177, 177, 177, 205, 208, 219, 219, 227, 227, 230, 235], "ζ = 3/4*": [8, 8, 13, 24, 24, 32, 177, 177, 177, 177, 206, 208, 219, 219, 227, 227, 230, 234], "ζ = 9/8*": [11, 11, 18, 22, 22, 29, 177, 177, 177, 177, 206, 207, 219, 219, 227, 227, 231, 234], "ζ = 3/2": [13, 13, 22, 22, 22, 27, 177, 177, 177, 177, 207, 207, 220, 220, 227, 227, 231, 233]}}, "density_of_states": {"bin_width_cm-1": 20, "percent_of_modes": [1, 3, 4, 6, 7, 5, 4, 4, 10, 14, 33, 11]}, "mean_frequency_cm-1": 166, "mean_frequency_by_element_cm-1": {"Pt": 146, "Se": 176}, "debye_temperature_of_the_mean_frequency_K": 319, "widest_gap_cm-1": 0, "zero_point_energy_meV_per_atom": 30.9, "vibrational_free_energy_meV_per_atom": {"50 K": 30, "100 K": 26, "200 K": 7, "298 K": -23, "600 K": -158, "1000 K": -396}, "vibrational_entropy_J_per_K_mol_atoms": {"50 K": 3.7, "100 K": 11.3, "200 K": 24.7, "298 K": 33.8, "600 K": 50.7, "1000 K": 63.3}, "isochoric_heat_capacity_J_per_K_mol_atoms": {"50 K": 6.6, "100 K": 15.6, "200 K": 21.9, "298 K": 23.5, "600 K": 24.6, "1000 K": 24.8}, "isochoric_specific_heat_at_298_K_J_per_g_K": 0.2, "mean_on_site_force_constant_N_per_m": {"Pt": 295, "Se": 157}, "rms_displacement_along_one_axis_at_298_K_Å": {"Pt": 0.093, "Se": 0.102}, "rms_displacement_along_one_axis_at_0_K_Å": {"Pt": 0.03, "Se": 0.039}, "rms_displacement_by_axis_at_298_K_Å": {"Pt": {"c": 0.129, "perpendicular to c": 0.07}, "Se": {"c": 0.128, "perpendicular to c": 0.086}}}, "ground_state": {"method": "r²SCAN+rVV10", "program": "dft", "energy_above_hull_meV_per_atom": 5, "magnetic_order": "none"}, "notes_on_the_results": {"notes": ["With so small a gap the electrons are smeared by 0.15 eV, as a metal's are, which can put some of them across it.", "The zone's boundary is listed only where a wave doubles the cell. The softest mode there has 56% of its kinetic energy on Pt and 44% on Se, and moves the atoms mostly perpendicular to c.", "The spectrum has no gap wider than 6 cm⁻¹.", "The remaining notes are on the crystal's structure and ground state.", "The crystal lies 5 meV per atom above another structure of this formula, a measured one (COD 1539198) in space group P-3m1.", "In r²SCAN+rVV10, a gap as narrow as this crystal's is often half the real one, or less."]}, "run_times": {"this_property": ["r²SCAN+rVV10 single point (6 atoms, 800 k-points): 16 s on 4 vCPUs (AMD EPYC).", "r²SCAN+rVV10 single point, 47 runs: from 10 s (6 atoms, 1,568 k-points) to 1.9 min (24 atoms, 200 k-points) on 16 vCPUs (AMD EPYC), summing to 41 min.", "phonopy, phonon spectrum and thermal properties from given force constants (6 atoms): 3 s on 4 vCPUs (AMD EPYC).", "phonopy, phonon density of states from given force constants (6 atoms): 2 s on 4 vCPUs (AMD EPYC).", "phonopy, phonon dispersion from given force constants (6 atoms): 2 s on 4 vCPUs (AMD EPYC).", "Together these used 11 vCPU-hours."]}}